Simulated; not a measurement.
{"material": "CrP₂ on Si(111)", "family": "metallic compounds on silicon and germanium", "design": {"semiconductor": "Si", "face": "(111)", "contact": "CrP2"}, "name": "CrP₂ on Si(111)", "semiconductor": "Si", "semiconductor_face": "(111)", "contact": "CrP2", "contact_structure": "relaxed from COD 2107004", "contact_space_group": "C2/m", "spin": "none, so any magnetic order is left out", "terminating_element": null, "segregated_element": null, "method": "Periodic cells of alternating semiconductor and contact, each with two interfaces and its own orientation of the contact, which takes the strain. The learned potential PET-MAD chose each cell's endings and arrangement. Our DFT code then relaxed all but the semiconductor's middle in r²SCAN (PAW, 480 eV). A barrier joins r²SCAN's Fermi level to the bulk's HSE06 band edges through the electrostatic potential in that middle, with spin–orbit coupling in the valence edge. It and the interface energy are means of the cell's two interfaces. The interface energy is against the bulk semiconductor and the strained contact, whose strain energy is the learned potential's, at the chemical potentials given, which are in the middle of any range that is left free, and against the pure element for any added atoms. That with no reservoir has each cell at the potentials that favour it least, of those that the two crystals allow. A relaxation has settled once its forces are under 0.12 eV/Å and the next step promises under 0.03 eV, or once they are under 0.35 eV/Å and two steps have gained under 0.03 eV.", "check_against_measurements": {"summary": "This method failed its comparison with measurements on such contacts. Against published barriers of 12 compound contacts on Si and Ge, half of them sputtered nitrides and most with one reading, it was 0.30 eV off (root mean square). The difference between two contacts was 0.36 eV off, which is worse than the 0.26 eV of predicting none, and had the right sign in only 7 of 18 pairs that differ by 0.2 eV or more. Three of the nitrides, including the worst miss, had an amorphous layer at the interface, which the calculation lacks, but it fails without them too. SiGe and interface energies are unchecked. So these values are this method's, and aren't known to be a real contact's.", "properties": {}}, "notes": ["every interface is clean and at 0 K; the search lets the outer 3 to 4 Å of each crystal mix, which for a reactive metal can take up most or all of the contact, as that may be only 11 Å thick", "the search is short and can miss the lowest arrangement, and the barriers have no image lowering or band bending", "the k-mesh is shifted to leave out the zone's centre, so states at a band's very edge aren't sampled; a negative barrier means that the Fermi level lies in the band, and its size is rough", "VASP supplied the band edges' small steps from the k-mesh to the true extrema, and the spin–orbit shift"], "electron_barrier_eV": 0.52, "hole_barrier_eV": 0.6, "hse06_band_gap_eV": 1.12, "interface_energy_J_per_m2": 1.3, "interface_energy_with_no_reservoir_J_per_m2": 1.38, "values_are": "means over the cells", "cells_without_a_result": 0, "barrier_standard_error_eV": 0.08, "barrier_standard_error_is": "from these cells' scatter", "chemical_potentials_against_the_elements_eV": {"Si": 0.0, "Cr": -0.66, "P": -0.33}, "cells": [{"contact_face": "(100)", "contact_strains_percent": [2.3, -5.6], "area_angstrom2": 102.5, "formula": "Cr42P80Si128", "electron_barrier_eV": 0.75, "hole_barrier_eV": 0.37, "interface_energy_J_per_m2": 1.33, "k_mesh": [4, 2, 1], "largest_force_eV_per_angstrom": 0.074, "relaxation_settled": true, "thickest_mixed_layer_angstrom": 0.3, "contact_atoms": 122, "contact_atoms_over_3.6_angstrom_from_the_semiconductors": 86, "structure_from_the_learned_potential": {"lattice_angstrom": [[0.0, 6.662, 0.0], [-15.386, 0.0, 0.0], [-2.329, -2.557, 39.784]], "species": ["P", "P", "P", "P", "P", "Cr", "Cr", "P", "P", "P", "Cr", "Cr", "P", "P", "Cr", "Cr", "Cr", "Cr", "Cr", "Cr", "P", "P", "P", "P", "P", "P", "P", "P", "P", "P", "Si", "Si", "Si", "Si", "Cr", "Si", "Si", "Si", "Si", "Si", "Si", "Si", "Si", "Si", "Si", "Si", "Si", "Si", "Si", "Si", "Si", "Si", "Si", "Si", "Si", "Si", "Si", "Si", "Si", "Si", "Si", "Si", "Si", "Si", "Si", "Si", "Si", "Si", "Si", "Si", "Si", "Si", "Si", "Si", "Si", "Si", "Si", "Si", "Si", "Si", "Si", "Si", "Si", "Si", "Si", "Si", "Si", "Si", "Si", "Si", "Si", "Si", "Si", "Si", "Si", "Si", "Si", "Si", "Si", "Si", "Si", "Si", "Si", "Si", "Si", "Si", "Si", "Si", "Si", "Si", "Si", "Si", "Si", "Si", "Si", "Si", "Si", "Si", "Si", "Si", "Si", "Si", "Si", "Si", "Si", "Si", "Si", "Si", "Si", "Si", "Si", "Si", "Si", "Si", "Si", "Si", "Si", "Si", "Si", "Si", "Si", "Si", "Si", "Si", "Si", "Si", "Si", "Si", "Si", "Si", "Si", "Si", "Si", "Si", "Si", "Si", "Cr", "Si", "Si", "Si", "P", "P", "P", "P", "P", "P", "P", "P", "P", "P", "Cr", "Cr", "Cr", "Cr", "Cr", "Cr", "P", "P", "Cr", "Cr", "P", "P", "P", "Cr", "Cr", "P", "P", "P", "P", "P", "P", "P", "P", "P", "P", "P", "P", "P", "P", "P", "Cr", "Cr", "Cr", "Cr", "Cr", "Cr", "Cr", "Cr", "Cr", "Cr", "P", "P", "P", "P", "P", "P", "P", "P", "P", "P", "P", "P", "P", "P", "P", "P", "P", "P", "P", "P", "Cr", "Cr", "Cr", "Cr", "Cr", "Cr", "Cr", "Cr", "Cr", "Cr", "P", "P", "P", "P", "P", "P", "P", "P", "P", "P"], "cartesian_positions_angstrom": [[-6.916, 0.869, -15.581], [-0.77, 0.87, -15.58], [-9.994, 0.889, -15.565], [-13.076, 0.889, -15.564], [-3.843, 0.855, -15.557], [-5.374, 5.757, -15.262], [-2.314, 5.757, -15.26], [-14.59, 3.506, -15.236], [-8.48, 3.506, -15.237], [-11.535, 3.519, -15.215], [-8.454, 5.765, -15.208], [-14.617, 5.765, -15.207], [-2.303, 3.494, -15.182], [-5.382, 3.494, -15.184], [-11.535, 5.777, -15.159], [-0.708, 2.449, -13.923], [-6.979, 2.449, -13.924], [-10.025, 2.487, -13.882], [-13.048, 2.488, -13.881], [-3.845, 2.416, -13.83], [-3.843, 4.796, -13.721], [-0.783, 4.771, -13.688], [-6.902, 4.77, -13.688], [-8.506, 0.809, -13.605], [-9.949, 4.848, -13.614], [-14.566, 0.808, -13.603], [-13.118, 4.847, -13.614], [-11.537, 0.826, -13.588], [-5.459, 0.762, -13.481], [-2.226, 0.762, -13.478], [-5.874, 5.751, -11.819], [-1.806, 5.754, -11.816], [-11.531, 2.286, -11.572], [-0.105, 2.334, -11.529], [-3.842, 4.524, -11.56], [-7.57, 2.333, -11.527], [-3.842, 2.119, -11.423], [-13.425, 5.566, -11.412], [-9.639, 5.564, -11.412], [-13.495, 3.338, -10.68], [-9.566, 3.337, -10.677], [-15.374, 0.092, -10.676], [-7.69, 0.091, -10.676], [-11.531, 0.073, -10.65], [-1.955, 3.406, -10.543], [-5.722, 3.402, -10.538], [-3.84, 6.622, -10.494], [-15.383, 6.658, -8.298], [-7.685, 6.661, -8.298], [-13.453, 3.311, -8.295], [-9.612, 3.307, -8.293], [-11.538, 6.662, -8.273], [-1.92, 3.355, -8.209], [-5.763, 3.355, -8.206], [-3.839, 0.018, -8.17], [-11.532, 4.428, -7.49], [-15.364, 4.444, -7.471], [-7.706, 4.447, -7.471], [-13.464, 1.104, -7.473], [-9.609, 1.099, -7.473], [-1.895, 1.127, -7.456], [-5.785, 1.126, -7.455], [-3.841, 4.453, -7.429], [-5.77, 1.11, -5.104], [-7.693, 4.442, -5.104], [-1.923, 1.11, -5.104], [-3.846, 4.442, -5.104], [-13.462, 1.11, -5.104], [0.0, 4.442, -5.104], [-9.616, 1.11, -5.104], [-11.539, 4.442, -5.104], [-3.846, 2.221, -4.318], [-5.77, 5.552, -4.318], [0.0, 2.221, -4.318], [-1.923, 5.552, -4.318], [-11.539, 2.221, -4.318], [-13.462, 5.552, -4.318], [-7.693, 2.221, -4.318], [-9.616, 5.552, -4.318], [-3.846, 2.221, -1.963], [-5.77, 5.552, -1.963], [0.0, 2.221, -1.963], [-1.923, 5.552, -1.963], [-11.539, 2.221, -1.963], [-13.462, 5.552, -1.963], [-7.693, 2.221, -1.963], [-9.616, 5.552, -1.963], [-1.923, 3.331, -1.178], [-3.846, 0.0, -1.178], [-13.462, 3.331, -1.178], [0.0, 6.662, -1.178], [-9.616, 3.331, -1.178], [-11.539, 6.662, -1.178], [-5.77, 3.331, -1.178], [-7.693, 6.662, -1.178], [-1.923, 3.331, 1.178], [-3.846, 6.662, 1.178], [-13.462, 3.331, 1.178], [0.0, 6.662, 1.178], [-9.616, 3.331, 1.178], [-11.539, 6.662, 1.178], [-5.77, 3.331, 1.178], [-7.693, 6.662, 1.178], [0.0, 4.442, 1.963], [-1.923, 1.11, 1.963], [-11.539, 4.442, 1.963], [-13.462, 1.11, 1.963], [-7.693, 4.442, 1.963], [-9.616, 1.11, 1.963], [-3.846, 4.442, 1.963], [-5.77, 1.11, 1.963], [0.0, 4.442, 4.318], [-1.923, 1.11, 4.318], [-11.539, 4.442, 4.318], [-13.462, 1.11, 4.318], [-7.693, 4.442, 4.318], [-9.616, 1.11, 4.318], [-3.846, 4.442, 4.318], [-5.77, 1.11, 4.318], [-13.462, 5.552, 5.104], [0.0, 2.221, 5.104], [-9.616, 5.552, 5.104], [-11.539, 2.221, 5.104], [-5.77, 5.552, 5.104], [-7.693, 2.221, 5.104], [-1.923, 5.552, 5.104], [-3.846, 2.221, 5.104], [-15.392, 2.208, 7.43], [-1.95, 5.535, 7.455], [-13.447, 5.534, 7.456], [-5.771, 5.566, 7.474], [-3.872, 2.215, 7.471], [-9.626, 5.561, 7.474], [-11.528, 2.218, 7.471], [-7.695, 2.238, 7.49], [-15.392, 6.642, 8.169], [-1.93, 3.306, 8.206], [-13.47, 3.305, 8.209], [-7.7, 6.666, 8.273], [-5.775, 3.358, 8.293], [-9.619, 3.353, 8.293], [-3.847, 0.002, 8.3], [-11.549, 6.665, 8.298], [-0.01, 0.046, 10.493], [-1.897, 3.265, 10.538], [-13.507, 3.258, 10.542], [-7.706, 6.597, 10.649], [-11.549, 6.574, 10.675], [-3.86, 6.577, 10.677], [-5.74, 3.327, 10.676], [-9.665, 3.328, 10.677], [-9.599, 1.101, 11.413], [-5.814, 1.101, 11.414], [-15.393, 4.55, 11.422], [-3.745, 4.334, 11.524], [-11.66, 4.332, 11.528], [-0.013, 2.145, 11.558], [-7.703, 4.385, 11.568], [-13.364, 0.911, 11.819], [-2.043, 0.911, 11.822], [-1.631, 5.909, 13.483], [-13.783, 5.91, 13.484], [-7.71, 5.846, 13.595], [-9.292, 1.825, 13.613], [-6.123, 1.826, 13.614], [-4.677, 5.865, 13.614], [-10.742, 5.866, 13.615], [-12.339, 1.9, 13.686], [-3.073, 1.901, 13.686], [-0.013, 1.872, 13.716], [-0.015, 4.253, 13.832], [-9.222, 4.183, 13.879], [-6.198, 4.183, 13.88], [-3.15, 4.22, 13.922], [-12.266, 4.221, 13.924], [-7.708, 0.895, 15.16], [-13.862, 3.18, 15.183], [-1.554, 3.179, 15.184], [-4.627, 0.908, 15.208], [-10.789, 0.908, 15.209], [-7.709, 3.154, 15.214], [-4.651, 3.166, 15.234], [-10.764, 3.167, 15.236], [-13.872, 0.917, 15.261], [-1.545, 0.917, 15.261], [-0.011, 5.818, 15.56], [-9.245, 5.783, 15.566], [-6.164, 5.783, 15.566], [-3.084, 5.804, 15.582], [-12.324, 5.804, 15.584], [-12.327, 1.221, 17.05], [-0.016, 1.218, 17.063], [-3.09, 1.221, 17.049], [-6.172, 1.209, 17.032], [-9.246, 1.21, 17.033], [-13.87, 3.812, 17.331], [-1.542, 3.812, 17.331], [-4.632, 3.812, 17.345], [-7.707, 3.803, 17.33], [-10.78, 3.813, 17.347], [-13.865, 6.076, 17.466], [-1.551, 6.076, 17.466], [-4.635, 6.079, 17.459], [-7.709, 6.076, 17.449], [-10.782, 6.08, 17.461], [-12.326, 2.81, 18.76], [-0.015, 2.809, 18.768], [-3.091, 2.809, 18.759], [-6.174, 2.804, 18.753], [-9.244, 2.804, 18.756], [-12.327, 5.069, 18.846], [-0.014, 5.068, 18.848], [-3.09, 5.069, 18.845], [-6.173, 5.067, 18.842], [-9.244, 5.067, 18.844], [-13.86, 1.023, 19.159], [-1.551, 1.022, 19.158], [-4.629, 1.02, 19.152], [-7.706, 1.017, 19.15], [-10.782, 1.022, 19.152], [-13.864, 3.1, 20.636], [-1.554, 3.097, 20.636], [-4.632, 3.095, 20.629], [-7.71, 3.094, 20.628], [-10.788, 3.095, 20.634], [-0.011, 5.711, 20.94], [-3.094, 5.71, 20.937], [-6.169, 5.711, 20.934], [-9.243, 5.709, 20.936], [-12.326, 5.711, 20.938], [-0.012, 1.311, 21.03], [-3.095, 1.307, 21.025], [-6.171, 1.307, 21.015], [-9.246, 1.306, 21.023], [-12.328, 1.311, 21.027], [-13.863, 4.701, 22.333], [-1.551, 4.699, 22.324], [-4.635, 4.703, 22.316], [-7.707, 4.703, 22.316], [-10.791, 4.699, 22.321], [-13.863, 0.312, 22.452], [-1.552, 0.303, 22.437], [-4.642, 0.305, 22.453], [-7.7, 0.305, 22.452], [-10.79, 0.303, 22.436], [-0.011, 2.908, 22.755], [-3.093, 2.897, 22.738], [-6.168, 2.901, 22.722], [-9.242, 2.896, 22.736], [-12.323, 2.907, 22.753]]}, "structure_relaxed_in_r2scan": {"lattice_angstrom": [[0.0, 6.662, 0.0], [-15.386, 0.0, 0.0], [-2.325, -2.456, 39.834]], "species": ["P", "P", "P", "P", "P", "Cr", "Cr", "P", "P", "P", "Cr", "Cr", "P", "P", "Cr", "Cr", "Cr", "Cr", "Cr", "Cr", "P", "P", "P", "P", "P", "P", "P", "P", "P", "P", "Si", "Si", "Si", "Si", "Cr", "Si", "Si", "Si", "Si", "Si", "Si", "Si", "Si", "Si", "Si", "Si", "Si", "Si", "Si", "Si", "Si", "Si", "Si", "Si", "Si", "Si", "Si", "Si", "Si", "Si", "Si", "Si", "Si", "Si", "Si", "Si", "Si", "Si", "Si", "Si", "Si", "Si", "Si", "Si", "Si", "Si", "Si", "Si", "Si", "Si", "Si", "Si", "Si", "Si", "Si", "Si", "Si", "Si", "Si", "Si", "Si", "Si", "Si", "Si", "Si", "Si", "Si", "Si", "Si", "Si", "Si", "Si", "Si", "Si", "Si", "Si", "Si", "Si", "Si", "Si", "Si", "Si", "Si", "Si", "Si", "Si", "Si", "Si", "Si", "Si", "Si", "Si", "Si", "Si", "Si", "Si", "Si", "Si", "Si", "Si", "Si", "Si", "Si", "Si", "Si", "Si", "Si", "Si", "Si", "Si", "Si", "Si", "Si", "Si", "Si", "Si", "Si", "Si", "Si", "Si", "Si", "Si", "Si", "Si", "Si", "Si", "Cr", "Si", "Si", "Si", "P", "P", "P", "P", "P", "P", "P", "P", "P", "P", "Cr", "Cr", "Cr", "Cr", "Cr", "Cr", "P", "P", "Cr", "Cr", "P", "P", "P", "Cr", "Cr", "P", "P", "P", "P", "P", "P", "P", "P", "P", "P", "P", "P", "P", "P", "P", "Cr", "Cr", "Cr", "Cr", "Cr", "Cr", "Cr", "Cr", "Cr", "Cr", "P", "P", "P", "P", "P", "P", "P", "P", "P", "P", "P", "P", "P", "P", "P", "P", "P", "P", "P", "P", "Cr", "Cr", "Cr", "Cr", "Cr", "Cr", "Cr", "Cr", "Cr", "Cr", "P", "P", "P", "P", "P", "P", "P", "P", "P", "P"], "cartesian_positions_angstrom": [[-6.946, 0.85, -15.588], [-0.74, 0.851, -15.587], [-9.999, 0.85, -15.572], [-13.072, 0.85, -15.572], [-3.843, 0.832, -15.554], [-5.4, 5.749, -15.3], [-2.286, 5.749, -15.3], [-14.582, 3.465, -15.249], [-8.49, 3.465, -15.25], [-11.536, 3.47, -15.25], [-8.471, 5.732, -15.251], [-14.6, 5.733, -15.25], [-2.294, 3.464, -15.178], [-5.392, 3.464, -15.177], [-11.536, 5.74, -15.194], [-0.7, 2.428, -13.932], [-6.986, 2.428, -13.932], [-10.031, 2.461, -13.901], [-13.04, 2.461, -13.901], [-3.843, 2.39, -13.846], [-3.843, 4.784, -13.72], [-0.788, 4.765, -13.709], [-6.898, 4.765, -13.71], [-8.531, 0.753, -13.575], [-9.939, 4.813, -13.617], [-14.54, 0.754, -13.574], [-13.132, 4.813, -13.616], [-11.535, 0.799, -13.621], [-5.469, 0.719, -13.498], [-2.218, 0.719, -13.498], [-5.868, 5.753, -11.838], [-1.819, 5.753, -11.837], [-11.536, 2.291, -11.59], [-0.139, 2.35, -11.53], [-3.843, 4.516, -11.573], [-7.547, 2.35, -11.531], [-3.843, 2.114, -11.416], [-13.453, 5.586, -11.431], [-9.619, 5.585, -11.431], [-13.523, 3.35, -10.684], [-9.55, 3.349, -10.684], [-15.397, 0.102, -10.659], [-7.676, 0.101, -10.659], [-11.536, 0.072, -10.674], [-1.98, 3.408, -10.512], [-5.706, 3.409, -10.513], [-3.844, 6.572, -10.44], [-15.382, 6.67, -8.285], [-7.693, 6.67, -8.285], [-13.457, 3.302, -8.3], [-9.617, 3.299, -8.3], [-11.538, 6.661, -8.286], [-1.923, 3.373, -8.187], [-5.768, 3.372, -8.187], [-3.845, 0.035, -8.131], [-11.536, 4.425, -7.5], [-15.357, 4.45, -7.472], [-7.719, 4.45, -7.471], [-13.458, 1.099, -7.47], [-9.618, 1.097, -7.47], [-1.893, 1.134, -7.447], [-5.797, 1.134, -7.447], [-3.846, 4.461, -7.416], [-5.77, 1.11, -5.104], [-7.693, 4.442, -5.104], [-1.923, 1.11, -5.104], [-3.846, 4.442, -5.104], [-13.462, 1.11, -5.104], [0.0, 4.442, -5.104], [-9.616, 1.11, -5.104], [-11.539, 4.442, -5.104], [-3.846, 2.221, -4.318], [-5.77, 5.552, -4.318], [0.0, 2.221, -4.318], [-1.923, 5.552, -4.318], [-11.539, 2.221, -4.318], [-13.462, 5.552, -4.318], [-7.693, 2.221, -4.318], [-9.616, 5.552, -4.318], [-3.846, 2.221, -1.963], [-5.77, 5.552, -1.963], [0.0, 2.221, -1.963], [-1.923, 5.552, -1.963], [-11.539, 2.221, -1.963], [-13.462, 5.552, -1.963], [-7.693, 2.221, -1.963], [-9.616, 5.552, -1.963], [-1.923, 3.331, -1.178], [-3.846, 0.0, -1.178], [-13.462, 3.331, -1.178], [0.0, 6.662, -1.178], [-9.616, 3.331, -1.178], [-11.539, 6.662, -1.178], [-5.77, 3.331, -1.178], [-7.693, 6.662, -1.178], [-1.923, 3.331, 1.178], [-3.846, 6.662, 1.178], [-13.462, 3.331, 1.178], [0.0, 6.662, 1.178], [-9.616, 3.331, 1.178], [-11.539, 6.662, 1.178], [-5.77, 3.331, 1.178], [-7.693, 6.662, 1.178], [0.0, 4.442, 1.963], [-1.923, 1.11, 1.963], [-11.539, 4.442, 1.963], [-13.462, 1.11, 1.963], [-7.693, 4.442, 1.963], [-9.616, 1.11, 1.963], [-3.846, 4.442, 1.963], [-5.77, 1.11, 1.963], [0.0, 4.442, 4.318], [-1.923, 1.11, 4.318], [-11.539, 4.442, 4.318], [-13.462, 1.11, 4.318], [-7.693, 4.442, 4.318], [-9.616, 1.11, 4.318], [-3.846, 4.442, 4.318], [-5.77, 1.11, 4.318], [-13.462, 5.552, 5.104], [0.0, 2.221, 5.104], [-9.616, 5.552, 5.104], [-11.539, 2.221, 5.104], [-5.77, 5.552, 5.104], [-7.693, 2.221, 5.104], [-1.923, 5.552, 5.104], [-3.846, 2.221, 5.104], [-15.389, 2.197, 7.414], [-1.956, 5.524, 7.445], [-13.437, 5.523, 7.445], [-5.776, 5.559, 7.467], [-3.877, 2.208, 7.47], [-9.617, 5.56, 7.467], [-11.515, 2.208, 7.47], [-7.697, 2.233, 7.498], [-15.389, 6.622, 8.127], [-1.926, 3.285, 8.183], [-13.467, 3.285, 8.184], [-7.697, 6.658, 8.28], [-5.777, 3.356, 8.296], [-9.616, 3.358, 8.297], [-3.852, -0.013, 8.281], [-11.542, 6.649, 8.281], [-0.008, 0.072, 10.434], [-1.871, 3.239, 10.507], [-13.531, 3.237, 10.508], [-7.701, 6.579, 10.664], [-11.56, 6.547, 10.654], [-3.841, 6.546, 10.653], [-5.714, 3.3, 10.677], [-9.686, 3.302, 10.679], [-9.618, 1.064, 11.42], [-5.784, 1.063, 11.42], [-15.394, 4.531, 11.409], [-3.713, 4.297, 11.522], [-11.689, 4.297, 11.523], [-0.01, 2.128, 11.564], [-7.699, 4.361, 11.58], [-13.372, 0.889, 11.829], [-2.033, 0.89, 11.83], [-1.637, 5.918, 13.486], [-13.772, 5.919, 13.486], [-7.706, 5.836, 13.61], [-9.302, 1.824, 13.606], [-6.108, 1.825, 13.606], [-4.7, 5.882, 13.563], [-10.712, 5.883, 13.563], [-12.343, 1.873, 13.7], [-3.067, 1.873, 13.699], [-0.012, 1.854, 13.71], [-0.012, 4.246, 13.835], [-9.211, 4.176, 13.89], [-6.2, 4.176, 13.89], [-3.154, 4.209, 13.921], [-12.256, 4.209, 13.922], [-7.706, 0.895, 15.182], [-13.85, 3.172, 15.166], [-1.561, 3.172, 15.166], [-4.641, 0.902, 15.239], [-10.77, 0.903, 15.24], [-7.706, 3.166, 15.236], [-4.66, 3.171, 15.236], [-10.751, 3.171, 15.238], [-13.842, 0.887, 15.289], [-1.57, 0.887, 15.289], [-0.012, 5.803, 15.542], [-9.244, 5.784, 15.561], [-6.169, 5.784, 15.561], [-3.115, 5.784, 15.576], [-12.295, 5.784, 15.576], [-12.309, 1.234, 17.053], [-0.013, 1.223, 17.058], [-3.102, 1.234, 17.052], [-6.175, 1.229, 17.03], [-9.238, 1.229, 17.031], [-13.872, 3.824, 17.339], [-1.539, 3.824, 17.339], [-4.635, 3.824, 17.352], [-7.706, 3.823, 17.344], [-10.778, 3.825, 17.354], [-13.852, 6.103, 17.488], [-1.56, 6.103, 17.488], [-4.63, 6.1, 17.476], [-7.706, 6.104, 17.466], [-10.782, 6.1, 17.476], [-12.325, 2.822, 18.779], [-0.011, 2.817, 18.792], [-3.09, 2.82, 18.779], [-6.174, 2.819, 18.775], [-9.238, 2.818, 18.779], [-12.324, 5.086, 18.862], [-0.013, 5.089, 18.855], [-3.088, 5.087, 18.862], [-6.169, 5.089, 18.862], [-9.244, 5.088, 18.861], [-13.857, 1.03, 19.208], [-1.553, 1.032, 19.207], [-4.632, 1.031, 19.201], [-7.707, 1.026, 19.202], [-10.782, 1.034, 19.201], [-13.86, 3.15, 20.619], [-1.549, 3.145, 20.62], [-4.628, 3.144, 20.614], [-7.71, 3.146, 20.613], [-10.784, 3.142, 20.62], [-0.012, 5.749, 20.958], [-3.093, 5.751, 20.959], [-6.168, 5.749, 20.965], [-9.242, 5.752, 20.959], [-12.323, 5.75, 20.96], [-0.006, 1.357, 21.046], [-3.091, 1.356, 21.043], [-6.17, 1.359, 21.03], [-9.242, 1.354, 21.042], [-12.328, 1.357, 21.042], [-13.861, 4.735, 22.354], [-1.55, 4.738, 22.345], [-4.621, 4.736, 22.333], [-7.715, 4.736, 22.333], [-10.784, 4.738, 22.344], [-13.86, 0.353, 22.477], [-1.546, 0.352, 22.469], [-4.642, 0.352, 22.483], [-7.694, 0.352, 22.484], [-10.789, 0.351, 22.468], [-0.006, 2.948, 22.791], [-3.079, 2.943, 22.77], [-6.168, 2.954, 22.764], [-9.257, 2.943, 22.769], [-12.328, 2.948, 22.79]]}}, {"contact_face": "(001)", "contact_strains_percent": [6.7, -1.7], "area_angstrom2": 115.3, "formula": "Cr37P72Si127", "electron_barrier_eV": 0.42, "hole_barrier_eV": 0.7, "interface_energy_J_per_m2": 1.43, "rough_electron_barriers_at_the_semiconductors_upper_and_lower_faces_from_the_field_in_its_middle_eV": [0.36, 0.48], "k_mesh": [4, 2, 1], "largest_force_eV_per_angstrom": 0.09, "relaxation_settled": true, "thickest_mixed_layer_angstrom": 0.4, "contact_atoms": 109, "contact_atoms_over_3.6_angstrom_from_the_semiconductors": 66, "structure_from_the_learned_potential": {"lattice_angstrom": [[-1.923, 9.993, 0.0], [-11.539, 0.0, 0.0], [6.149, -1.727, 35.249]], "species": ["P", "P", "P", "P", "P", "P", "P", "P", "P", "Cr", "Cr", "Cr", "Cr", "Cr", "Cr", "Cr", "Cr", "Cr", "P", "P", "P", "P", "P", "P", "P", "P", "P", "Si", "Si", "Si", "Si", "Si", "Si", "Si", "Si", "Si", "Si", "Si", "Si", "Si", "Si", "Si", "Si", "Si", "Si", "Si", "Si", "Si", "Si", "Si", "Si", "Si", "Si", "Si", "Si", "Si", "Si", "Si", "Si", "Si", "Si", "Si", "Si", "Si", "Si", "Si", "Si", "Si", "Si", "Si", "Si", "Si", "Si", "Si", "Si", "Si", "Si", "Si", "Si", "Si", "Si", "Si", "Si", "Si", "Si", "Si", "Si", "Si", "Si", "Si", "Si", "Si", "Si", "Si", "Si", "Si", "Si", "Si", "Si", "Si", "Si", "Si", "Si", "Si", "Si", "Si", "Si", "Si", "Si", "Si", "Si", "Si", "Si", "Si", "Si", "Si", "Si", "Si", "Si", "Si", "Si", "Si", "Si", "Si", "Si", "Si", "Si", "Si", "Si", "Si", "Si", "Si", "Si", "Si", "Si", "Si", "Si", "Si", "Si", "Si", "Si", "Si", "Si", "Si", "Si", "Si", "Si", "Si", "Si", "Si", "Cr", "Si", "Si", "Si", "Si", "P", "P", "P", "P", "P", "P", "P", "P", "P", "Cr", "Cr", "Cr", "Cr", "Cr", "Cr", "Cr", "Cr", "Cr", "P", "P", "P", "P", "P", "P", "P", "P", "P", "P", "P", "P", "P", "P", "P", "P", "P", "P", "Cr", "Cr", "Cr", "Cr", "Cr", "Cr", "Cr", "Cr", "Cr", "P", "P", "P", "P", "P", "P", "P", "P", "P", "P", "P", "P", "P", "P", "P", "P", "P", "P", "Cr", "Cr", "Cr", "Cr", "Cr", "Cr", "Cr", "Cr", "Cr", "P", "P", "P", "P", "P", "P", "P", "P", "P"], "cartesian_positions_angstrom": [[-6.84, 6.584, -14.11], [-3.614, 9.923, -14.105], [-1.272, 4.369, -14.09], [-10.036, 3.248, -14.054], [-4.42, 1.036, -14.067], [-7.234, 2.213, -14.029], [-9.612, 7.707, -14.016], [-4.014, 5.536, -14.028], [-12.348, 8.822, -14.0], [-7.448, 8.757, -13.629], [-2.277, 2.13, -13.623], [-4.694, 7.734, -13.582], [-7.908, 4.419, -13.55], [-1.872, 6.637, -13.546], [-11.039, 1.029, -13.53], [-10.735, 5.374, -13.523], [-10.192, 9.971, -13.492], [-5.012, 3.291, -13.466], [-8.474, 9.834, -11.919], [-3.29, 3.124, -11.877], [-6.343, 4.58, -11.87], [-3.084, 7.84, -11.828], [-6.122, 8.24, -11.794], [-12.246, 5.835, -11.76], [-0.766, 1.839, -11.744], [-9.57, 1.012, -11.699], [-9.4, 5.002, -11.666], [-5.127, 1.635, -11.474], [-10.264, 9.254, -10.718], [-3.125, 9.893, -10.671], [-9.005, 2.998, -10.554], [-6.157, 6.377, -10.529], [-2.247, 4.548, -10.514], [-10.667, 6.802, -10.503], [-3.6, 0.027, -10.493], [-6.61, 3.002, -10.31], [-3.796, 6.34, -10.268], [-2.098, 9.958, -8.417], [-7.448, 6.585, -8.38], [-9.732, 9.901, -8.377], [-1.946, 3.472, -8.349], [-9.621, 3.237, -8.278], [-11.348, 6.646, -8.24], [-3.919, 0.01, -8.187], [-5.844, 3.322, -8.138], [-3.727, 6.712, -8.022], [-9.718, 1.014, -7.525], [-9.432, 7.736, -7.492], [-1.986, 1.183, -7.506], [-11.514, 4.424, -7.489], [-5.889, 1.071, -7.485], [-1.776, 7.806, -7.461], [-7.742, 4.436, -7.428], [-3.871, 4.449, -7.43], [-5.694, 7.794, -7.402], [-7.693, 4.442, -5.104], [-9.616, 7.773, -5.104], [-9.616, 1.11, -5.104], [-3.846, 4.442, -5.104], [-5.77, 7.773, -5.104], [-5.77, 1.11, -5.104], [-11.539, 4.442, -5.104], [-1.923, 7.773, -5.104], [-1.923, 1.11, -5.104], [-5.77, 5.552, -4.318], [-7.693, 8.883, -4.318], [-7.693, 2.221, -4.318], [-1.923, 5.552, -4.318], [-3.846, 8.883, -4.318], [-3.846, 2.221, -4.318], [-9.616, 5.552, -4.318], [-11.539, 8.883, -4.318], [-11.539, 2.221, -4.318], [-5.77, 5.552, -1.963], [-7.693, 8.883, -1.963], [-7.693, 2.221, -1.963], [-1.923, 5.552, -1.963], [-3.846, 8.883, -1.963], [-3.846, 2.221, -1.963], [-9.616, 5.552, -1.963], [-11.539, 8.883, -1.963], [-11.539, 2.221, -1.963], [-3.846, 6.662, -1.178], [-5.77, 9.993, -1.178], [-5.77, 3.331, -1.178], [-11.539, 6.662, -1.178], [-1.923, 9.993, -1.178], [-1.923, 3.331, -1.178], [-7.693, 6.662, -1.178], [-9.616, 9.993, -1.178], [-9.616, 3.331, -1.178], [-3.846, 6.662, 1.178], [-5.77, 9.993, 1.178], [-5.77, 3.331, 1.178], [-11.539, 6.662, 1.178], [-1.923, 9.993, 1.178], [-1.923, 3.331, 1.178], [-7.693, 6.662, 1.178], [-9.616, 9.993, 1.178], [-9.616, 3.331, 1.178], [-1.923, 7.773, 1.963], [-1.923, 1.11, 1.963], [-3.846, 4.442, 1.963], [-9.616, 7.773, 1.963], [-9.616, 1.11, 1.963], [-11.539, 4.442, 1.963], [-5.77, 7.773, 1.963], [-5.77, 1.11, 1.963], [-7.693, 4.442, 1.963], [-1.923, 7.773, 4.318], [-1.923, 1.11, 4.318], [-3.846, 4.442, 4.318], [-9.616, 7.773, 4.318], [-9.616, 1.11, 4.318], [-11.539, 4.442, 4.318], [-5.77, 7.773, 4.318], [-5.77, 1.11, 4.318], [-7.693, 4.442, 4.318], [-11.539, 8.883, 5.104], [-11.539, 2.221, 5.104], [-1.923, 5.552, 5.104], [-7.693, 8.883, 5.104], [-7.693, 2.221, 5.104], [-9.616, 5.552, 5.104], [-3.846, 8.883, 5.104], [-3.846, 2.221, 5.104], [-5.77, 5.552, 5.104], [-9.626, 5.509, 7.359], [-11.57, 8.887, 7.407], [-7.826, 8.882, 7.458], [-11.544, 2.256, 7.45], [-1.904, 5.506, 7.497], [-3.912, 8.858, 7.5], [-7.65, 2.297, 7.492], [-5.663, 5.58, 7.518], [-3.894, 2.188, 7.596], [-7.704, 6.614, 8.054], [-1.966, 10.008, 8.068], [-11.505, 6.654, 8.156], [-5.905, 9.901, 8.279], [-7.813, 0.087, 8.266], [-9.591, 3.362, 8.287], [-1.939, 3.274, 8.366], [-3.713, 6.685, 8.418], [-5.748, 3.416, 8.469], [-8.396, 6.243, 10.2], [-11.144, 0.518, 10.259], [-10.746, 6.501, 10.349], [-8.797, 0.311, 10.434], [-0.906, 2.551, 10.519], [-3.241, 2.672, 10.536], [-6.328, 9.554, 10.582], [-9.042, 3.989, 10.577], [-3.172, 6.699, 10.86], [-5.424, 3.763, 10.87], [-11.216, 4.355, 11.333], [-5.149, 1.515, 11.496], [-2.667, 0.66, 11.569], [-7.527, 7.749, 11.604], [-10.613, 8.369, 11.647], [-5.178, 5.968, 11.655], [-2.538, 4.568, 11.665], [-8.244, 2.21, 11.617], [-2.123, 8.892, 11.702], [-6.599, 2.53, 13.166], [-9.497, 3.564, 13.212], [-1.215, 0.238, 13.338], [-12.3, 4.724, 13.341], [-9.018, 8.123, 13.353], [-3.55, 5.82, 13.37], [-11.922, 9.082, 13.374], [-3.867, 1.478, 13.39], [-6.281, 6.982, 13.394], [-7.352, 4.718, 13.747], [-10.589, 1.342, 13.786], [-10.104, 5.82, 13.796], [-1.362, 6.907, 13.86], [-1.735, 2.5, 13.868], [-7.752, 0.269, 13.861], [-4.164, 8.061, 13.882], [-6.883, 9.2, 13.911], [-4.534, 3.657, 13.902], [-2.773, 0.317, 15.07], [-5.58, 1.456, 15.016], [-5.155, 5.865, 15.09], [-8.325, 2.563, 14.972], [-7.938, 6.962, 15.031], [-11.099, 3.627, 14.97], [-10.724, 8.076, 15.053], [-2.369, 4.75, 15.087], [-1.976, 9.178, 15.08], [-5.741, 8.117, 15.737], [-8.52, 9.232, 15.712], [-6.193, 3.652, 15.678], [-9.378, 0.345, 15.687], [-8.95, 4.762, 15.658], [-0.61, 1.426, 15.711], [-11.728, 5.873, 15.706], [-3.381, 2.568, 15.741], [-2.992, 6.984, 15.732], [-1.699, 2.677, 17.338], [-4.51, 3.786, 17.329], [-4.063, 8.236, 17.347], [-7.278, 4.896, 17.308], [-6.838, 9.358, 17.332], [-10.039, 6.0, 17.3], [-7.7, 0.468, 17.322], [-12.835, 7.111, 17.326], [-10.465, 1.575, 17.317], [-6.291, 6.911, 17.718], [-9.065, 8.021, 17.692], [-6.727, 2.473, 17.703], [-11.858, 9.128, 17.698], [-9.499, 3.58, 17.686], [-1.155, 0.249, 17.728], [-12.279, 4.683, 17.704], [-3.936, 1.366, 17.714], [-3.543, 5.794, 17.721], [-2.255, 1.481, 19.333], [-5.043, 2.601, 19.312], [-4.611, 7.045, 19.35], [-7.832, 3.711, 19.309], [-7.382, 8.15, 19.319], [-10.589, 4.814, 19.302], [-10.18, 9.243, 19.287], [-1.868, 5.909, 19.309], [-11.011, 0.38, 19.343], [-5.171, 9.294, 20.01], [-6.013, 0.405, 19.988], [-5.653, 4.854, 20.024], [-8.854, 1.511, 19.972], [-8.416, 5.958, 19.959], [-11.604, 2.61, 20.002], [-11.171, 7.066, 19.956], [-2.888, 3.726, 19.99], [-2.465, 8.169, 19.97]]}, "structure_relaxed_in_r2scan": {"lattice_angstrom": [[-1.923, 9.993, 0.0], [-11.539, 0.0, 0.0], [6.208, -1.713, 35.116]], "species": ["P", "P", "P", "P", "P", "P", "P", "P", "P", "Cr", "Cr", "Cr", "Cr", "Cr", "Cr", "Cr", "Cr", "Cr", "P", "P", "P", "P", "P", "P", "P", "P", "P", "Si", "Si", "Si", "Si", "Si", "Si", "Si", "Si", "Si", "Si", "Si", "Si", "Si", "Si", "Si", "Si", "Si", "Si", "Si", "Si", "Si", "Si", "Si", "Si", "Si", "Si", "Si", "Si", "Si", "Si", "Si", "Si", "Si", "Si", "Si", "Si", "Si", "Si", "Si", "Si", "Si", "Si", "Si", "Si", "Si", "Si", "Si", "Si", "Si", "Si", "Si", "Si", "Si", "Si", "Si", "Si", "Si", "Si", "Si", "Si", "Si", "Si", "Si", "Si", "Si", "Si", "Si", "Si", "Si", "Si", "Si", "Si", "Si", "Si", "Si", "Si", "Si", "Si", "Si", "Si", "Si", "Si", "Si", "Si", "Si", "Si", "Si", "Si", "Si", "Si", "Si", "Si", "Si", "Si", "Si", "Si", "Si", "Si", "Si", "Si", "Si", "Si", "Si", "Si", "Si", "Si", "Si", "Si", "Si", "Si", "Si", "Si", "Si", "Si", "Si", "Si", "Si", "Si", "Si", "Si", "Si", "Si", "Si", "Cr", "Si", "Si", "Si", "Si", "P", "P", "P", "P", "P", "P", "P", "P", "P", "Cr", "Cr", "Cr", "Cr", "Cr", "Cr", "Cr", "Cr", "Cr", "P", "P", "P", "P", "P", "P", "P", "P", "P", "P", "P", "P", "P", "P", "P", "P", "P", "P", "Cr", "Cr", "Cr", "Cr", "Cr", "Cr", "Cr", "Cr", "Cr", "P", "P", "P", "P", "P", "P", "P", "P", "P", "P", "P", "P", "P", "P", "P", "P", "P", "P", "Cr", "Cr", "Cr", "Cr", "Cr", "Cr", "Cr", "Cr", "Cr", "P", "P", "P", "P", "P", "P", "P", "P", "P"], "cartesian_positions_angstrom": [[-6.827, 6.588, -14.043], [-3.646, 9.937, -14.026], [-1.301, 4.388, -14.012], [-10.077, 3.262, -13.977], [-4.459, 1.066, -13.948], [-7.273, 2.229, -13.958], [-9.674, 7.752, -13.964], [-4.061, 5.535, -13.99], [-12.402, 8.848, -13.963], [-7.465, 8.776, -13.648], [-2.275, 2.166, -13.617], [-4.676, 7.752, -13.576], [-7.898, 4.47, -13.544], [-1.907, 6.676, -13.543], [-11.047, 1.062, -13.499], [-10.764, 5.386, -13.471], [-10.176, 10.012, -13.397], [-5.026, 3.348, -13.455], [-8.415, 9.875, -11.91], [-3.314, 3.127, -11.839], [-6.358, 4.542, -11.83], [-3.118, 7.847, -11.817], [-6.124, 8.22, -11.81], [-12.273, 5.845, -11.748], [-0.795, 1.922, -11.71], [-9.609, 0.998, -11.646], [-9.361, 4.942, -11.678], [-5.048, 1.66, -11.403], [-10.215, 9.25, -10.696], [-3.093, 9.929, -10.684], [-9.003, 2.959, -10.53], [-6.181, 6.367, -10.533], [-2.256, 4.548, -10.504], [-10.681, 6.83, -10.505], [-3.568, -0.01, -10.504], [-6.606, 2.964, -10.267], [-3.817, 6.345, -10.254], [-2.092, 9.971, -8.424], [-7.471, 6.581, -8.386], [-9.732, 9.901, -8.364], [-1.947, 3.467, -8.347], [-9.623, 3.254, -8.268], [-11.362, 6.652, -8.238], [-3.918, 0.01, -8.201], [-5.837, 3.323, -8.114], [-3.745, 6.72, -8.009], [-9.72, 1.029, -7.522], [-9.445, 7.734, -7.486], [-1.987, 1.18, -7.503], [-11.523, 4.432, -7.485], [-5.883, 1.065, -7.484], [-1.785, 7.813, -7.466], [-7.738, 4.434, -7.419], [-3.865, 4.454, -7.423], [-5.715, 7.799, -7.403], [-7.693, 4.442, -5.104], [-9.616, 7.773, -5.104], [-9.616, 1.11, -5.104], [-3.846, 4.442, -5.104], [-5.77, 7.773, -5.104], [-5.77, 1.11, -5.104], [-11.539, 4.442, -5.104], [-1.923, 7.773, -5.104], [-1.923, 1.11, -5.104], [-5.77, 5.552, -4.318], [-7.693, 8.883, -4.318], [-7.693, 2.221, -4.318], [-1.923, 5.552, -4.318], [-3.846, 8.883, -4.318], [-3.846, 2.221, -4.318], [-9.616, 5.552, -4.318], [-11.539, 8.883, -4.318], [-11.539, 2.221, -4.318], [-5.77, 5.552, -1.963], [-7.693, 8.883, -1.963], [-7.693, 2.221, -1.963], [-1.923, 5.552, -1.963], [-3.846, 8.883, -1.963], [-3.846, 2.221, -1.963], [-9.616, 5.552, -1.963], [-11.539, 8.883, -1.963], [-11.539, 2.221, -1.963], [-3.846, 6.662, -1.178], [-5.77, 9.993, -1.178], [-5.77, 3.331, -1.178], [-11.539, 6.662, -1.178], [-1.923, 9.993, -1.178], [-1.923, 3.331, -1.178], [-7.693, 6.662, -1.178], [-9.616, 9.993, -1.178], [-9.616, 3.331, -1.178], [-3.846, 6.662, 1.178], [-5.77, 9.993, 1.178], [-5.77, 3.331, 1.178], [-11.539, 6.662, 1.178], [-1.923, 9.993, 1.178], [-1.923, 3.331, 1.178], [-7.693, 6.662, 1.178], [-9.616, 9.993, 1.178], [-9.616, 3.331, 1.178], [-1.923, 7.773, 1.963], [-1.923, 1.11, 1.963], [-3.846, 4.442, 1.963], [-9.616, 7.773, 1.963], [-9.616, 1.11, 1.963], [-11.539, 4.442, 1.963], [-5.77, 7.773, 1.963], [-5.77, 1.11, 1.963], [-7.693, 4.442, 1.963], [-1.923, 7.773, 4.318], [-1.923, 1.11, 4.318], [-3.846, 4.442, 4.318], [-9.616, 7.773, 4.318], [-9.616, 1.11, 4.318], [-11.539, 4.442, 4.318], [-5.77, 7.773, 4.318], [-5.77, 1.11, 4.318], [-7.693, 4.442, 4.318], [-11.539, 8.883, 5.104], [-11.539, 2.221, 5.104], [-1.923, 5.552, 5.104], [-7.693, 8.883, 5.104], [-7.693, 2.221, 5.104], [-9.616, 5.552, 5.104], [-3.846, 8.883, 5.104], [-3.846, 2.221, 5.104], [-5.77, 5.552, 5.104], [-9.627, 5.528, 7.357], [-11.566, 8.892, 7.408], [-7.807, 8.875, 7.46], [-11.574, 2.276, 7.451], [-1.919, 5.507, 7.496], [-3.908, 8.836, 7.499], [-7.675, 2.294, 7.484], [-5.649, 5.569, 7.526], [-3.916, 2.18, 7.567], [-7.69, 6.608, 8.063], [-1.972, 10.017, 8.037], [-11.518, 6.656, 8.155], [-5.884, 9.892, 8.282], [-7.797, 0.078, 8.268], [-9.611, 3.372, 8.274], [-1.985, 3.299, 8.401], [-3.701, 6.677, 8.478], [-5.781, 3.399, 8.458], [-8.4, 6.198, 10.198], [-11.117, 0.553, 10.215], [-10.745, 6.483, 10.343], [-8.777, 0.277, 10.434], [-0.914, 2.541, 10.513], [-3.22, 2.536, 10.543], [-6.289, 9.47, 10.597], [-9.059, 3.954, 10.563], [-3.218, 6.911, 10.908], [-5.393, 3.766, 10.829], [-11.246, 4.36, 11.349], [-5.129, 1.465, 11.445], [-2.601, 0.582, 11.515], [-7.573, 7.736, 11.597], [-10.636, 8.347, 11.648], [-5.188, 6.017, 11.583], [-2.689, 3.917, 12.11], [-8.27, 2.16, 11.627], [-2.144, 8.957, 11.655], [-6.521, 2.563, 13.047], [-9.438, 3.566, 13.158], [-1.186, 0.248, 13.321], [-12.283, 4.659, 13.357], [-9.02, 8.159, 13.327], [-3.49, 5.808, 13.22], [-11.992, 9.018, 13.345], [-3.76, 1.582, 13.27], [-6.263, 6.987, 13.358], [-7.304, 4.711, 13.656], [-10.548, 1.35, 13.767], [-10.038, 5.822, 13.735], [-1.386, 6.881, 13.791], [-1.652, 2.494, 13.875], [-7.566, 0.356, 13.864], [-4.132, 8.078, 13.817], [-6.83, 9.217, 13.866], [-4.491, 3.693, 13.849], [-2.761, 0.347, 15.035], [-5.543, 1.487, 14.927], [-5.106, 5.882, 15.02], [-8.269, 2.604, 14.957], [-7.937, 6.992, 14.999], [-11.033, 3.62, 14.934], [-10.736, 8.098, 15.018], [-2.359, 4.773, 15.076], [-2.003, 9.182, 15.064], [-5.685, 8.15, 15.685], [-8.455, 9.267, 15.676], [-6.169, 3.666, 15.625], [-9.309, 0.38, 15.606], [-8.901, 4.789, 15.615], [-0.534, 1.424, 15.697], [-11.701, 5.916, 15.65], [-3.34, 2.589, 15.711], [-2.991, 6.984, 15.659], [-1.658, 2.69, 17.287], [-4.495, 3.787, 17.278], [-4.04, 8.249, 17.295], [-7.241, 4.913, 17.253], [-6.8, 9.378, 17.285], [-10.009, 6.009, 17.23], [-7.656, 0.475, 17.266], [-12.818, 7.109, 17.254], [-10.417, 1.578, 17.27], [-6.256, 6.95, 17.646], [-9.036, 8.045, 17.626], [-6.687, 2.504, 17.636], [-11.824, 9.153, 17.636], [-9.448, 3.611, 17.6], [-1.116, 0.275, 17.657], [-12.242, 4.722, 17.642], [-3.896, 1.397, 17.652], [-3.535, 5.825, 17.648], [-2.219, 1.495, 19.276], [-5.002, 2.633, 19.25], [-4.58, 7.085, 19.286], [-7.815, 3.733, 19.236], [-7.378, 8.149, 19.243], [-10.536, 4.835, 19.217], [-10.138, 9.266, 19.226], [-1.875, 5.916, 19.238], [-10.988, 0.383, 19.271], [-5.1, 9.335, 19.958], [-5.959, 0.411, 19.862], [-5.62, 4.884, 19.925], [-8.821, 1.538, 19.863], [-8.394, 5.985, 19.819], [-11.55, 2.629, 19.895], [-11.112, 7.096, 19.844], [-2.86, 3.751, 19.86], [-2.46, 8.201, 19.866]]}}, {"contact_face": "(001)", "contact_strains_percent": [6.7, -1.7], "area_angstrom2": 115.3, "formula": "Cr36P70Si134", "electron_barrier_eV": 0.39, "hole_barrier_eV": 0.73, "interface_energy_J_per_m2": 1.4, "rough_electron_barriers_at_the_semiconductors_upper_and_lower_faces_from_the_field_in_its_middle_eV": [0.15, 0.62], "k_mesh": [4, 2, 1], "largest_force_eV_per_angstrom": 0.184, "relaxation_settled": true, "thickest_mixed_layer_angstrom": 0.2, "contact_atoms": 106, "contact_atoms_over_3.6_angstrom_from_the_semiconductors": 73, "structure_from_the_learned_potential": {"lattice_angstrom": [[-1.923, 9.993, 0.0], [-11.539, 0.0, 0.0], [4.308, -3.263, 36.03]], "species": ["P", "P", "P", "P", "P", "P", "P", "P", "P", "Cr", "Cr", "Cr", "Cr", "Cr", "Cr", "Cr", "Cr", "Cr", "P", "P", "P", "P", "P", "Si", "Si", "Si", "P", "Si", "Si", "Si", "Si", "Si", "Si", "Si", "Si", "Si", "Si", "Si", "Si", "Si", "Si", "Si", "Si", "Si", "Si", "Si", "Si", "Si", "Si", "Si", "Si", "Si", "Si", "Si", "Si", "Si", "Si", "Si", "Si", "Si", "Si", "Si", "Si", "Si", "Si", "Si", "Si", "Si", "Si", "Si", "Si", "Si", "Si", "Si", "Si", "Si", "Si", "Si", "Si", "Si", "Si", "Si", "Si", "Si", "Si", "Si", "Si", "Si", "Si", "Si", "Si", "Si", "Si", "Si", "Si", "Si", "Si", "Si", "Si", "Si", "Si", "Si", "Si", "Si", "Si", "Si", "Si", "Si", "Si", "Si", "Si", "Si", "Si", "Si", "Si", "Si", "Si", "Si", "Si", "Si", "Si", "Si", "Si", "Si", "Si", "Si", "Si", "Si", "Si", "Si", "Si", "Si", "Si", "Si", "Si", "Si", "Si", "Si", "Si", "Si", "Si", "Si", "Si", "Si", "Si", "Si", "Si", "Si", "Si", "Si", "Si", "Si", "Si", "Si", "Si", "Si", "Si", "Si", "P", "P", "P", "P", "P", "P", "P", "P", "P", "P", "Cr", "Cr", "Cr", "Cr", "Cr", "Cr", "Cr", "Cr", "Cr", "P", "P", "P", "P", "P", "P", "P", "P", "P", "P", "P", "P", "P", "P", "P", "P", "P", "P", "Cr", "Cr", "Cr", "Cr", "Cr", "Cr", "Cr", "Cr", "Cr", "P", "P", "P", "P", "P", "P", "P", "P", "P", "P", "P", "P", "P", "P", "P", "P", "P", "P", "Cr", "Cr", "Cr", "Cr", "Cr", "Cr", "Cr", "Cr", "Cr", "P", "P", "P", "P", "P", "P", "P", "P", "P"], "cartesian_positions_angstrom": [[-3.717, 3.832, -13.226], [-9.697, 1.553, -13.164], [-0.887, 2.688, -13.159], [-6.077, 9.324, -13.184], [-6.884, 0.424, -13.176], [-6.515, 4.908, -13.154], [-9.261, 5.971, -13.134], [-12.105, 7.116, -13.087], [-3.325, 8.204, -13.065], [-8.644, 3.761, -12.712], [-5.469, 7.127, -12.686], [-3.052, 1.651, -12.715], [-8.207, 8.207, -12.706], [-2.719, 5.99, -12.659], [-10.964, 9.346, -12.628], [-5.859, 2.691, -12.641], [-0.294, 0.484, -12.588], [-11.43, 4.924, -12.569], [-9.747, 8.133, -11.041], [-7.625, 2.681, -10.987], [-1.64, 4.95, -10.952], [-1.902, 0.57, -10.927], [-4.511, 1.831, -10.886], [-4.534, 6.033, -10.726], [-6.87, 7.587, -10.7], [-9.707, 4.146, -10.638], [-10.684, 0.262, -10.6], [-10.888, 6.185, -10.506], [-8.431, 0.424, -10.479], [-2.387, 2.764, -10.469], [-5.648, 3.784, -10.402], [-5.837, 9.707, -10.206], [-7.609, 6.781, -8.449], [-3.886, 6.61, -8.418], [-13.334, 9.969, -8.391], [-9.66, 3.4, -8.357], [-11.509, 6.598, -8.286], [-7.747, 0.042, -8.239], [-1.994, 3.208, -8.17], [-5.788, 3.378, -8.116], [-5.736, 9.956, -7.942], [-1.921, 7.736, -7.592], [-9.588, 7.777, -7.523], [-7.739, 4.545, -7.517], [-11.592, 4.398, -7.474], [-9.621, 1.184, -7.451], [-5.795, 1.121, -7.447], [-1.819, 1.024, -7.424], [-3.84, 4.459, -7.428], [-5.727, 7.7, -7.404], [-7.693, 4.442, -5.104], [-9.616, 7.773, -5.104], [-9.616, 1.11, -5.104], [-3.846, 4.442, -5.104], [-5.77, 7.773, -5.104], [-5.77, 1.11, -5.104], [-11.539, 4.442, -5.104], [-1.923, 7.773, -5.104], [-1.923, 1.11, -5.104], [-5.77, 5.552, -4.318], [-7.693, 8.883, -4.318], [-7.693, 2.221, -4.318], [-1.923, 5.552, -4.318], [-3.846, 8.883, -4.318], [-3.846, 2.221, -4.318], [-9.616, 5.552, -4.318], [-11.539, 8.883, -4.318], [-11.539, 2.221, -4.318], [-5.77, 5.552, -1.963], [-7.693, 8.883, -1.963], [-7.693, 2.221, -1.963], [-1.923, 5.552, -1.963], [-3.846, 8.883, -1.963], [-3.846, 2.221, -1.963], [-9.616, 5.552, -1.963], [-11.539, 8.883, -1.963], [-11.539, 2.221, -1.963], [-3.846, 6.662, -1.178], [-5.77, 9.993, -1.178], [-5.77, 3.331, -1.178], [-11.539, 6.662, -1.178], [-1.923, 9.993, -1.178], [-1.923, 3.331, -1.178], [-7.693, 6.662, -1.178], [-9.616, 9.993, -1.178], [-9.616, 3.331, -1.178], [-3.846, 6.662, 1.178], [-5.77, 9.993, 1.178], [-5.77, 3.331, 1.178], [-11.539, 6.662, 1.178], [-1.923, 9.993, 1.178], [-1.923, 3.331, 1.178], [-7.693, 6.662, 1.178], [-9.616, 9.993, 1.178], [-9.616, 3.331, 1.178], [-1.923, 7.773, 1.963], [-1.923, 1.11, 1.963], [-3.846, 4.442, 1.963], [-9.616, 7.773, 1.963], [-9.616, 1.11, 1.963], [-11.539, 4.442, 1.963], [-5.77, 7.773, 1.963], [-5.77, 1.11, 1.963], [-7.693, 4.442, 1.963], [-1.923, 7.773, 4.318], [-1.923, 1.11, 4.318], [-3.846, 4.442, 4.318], [-9.616, 7.773, 4.318], [-9.616, 1.11, 4.318], [-11.539, 4.442, 4.318], [-5.77, 7.773, 4.318], [-5.77, 1.11, 4.318], [-7.693, 4.442, 4.318], [-11.539, 8.883, 5.104], [-11.539, 2.221, 5.104], [-1.923, 5.552, 5.104], [-7.693, 8.883, 5.104], [-7.693, 2.221, 5.104], [-9.616, 5.552, 5.104], [-3.846, 8.883, 5.104], [-3.846, 2.221, 5.104], [-5.77, 5.552, 5.104], [-7.645, 8.907, 7.414], [-11.575, 2.196, 7.419], [-3.874, 8.85, 7.464], [-7.717, 2.269, 7.472], [-11.524, 8.802, 7.467], [-9.669, 5.553, 7.479], [-5.751, 5.506, 7.491], [-3.89, 2.236, 7.491], [-1.872, 5.575, 7.487], [-7.674, 0.011, 8.057], [-7.701, 6.674, 8.099], [-13.455, 9.95, 8.111], [-1.938, 3.34, 8.185], [-9.701, 3.326, 8.236], [-3.816, 6.624, 8.278], [-3.836, 0.028, 8.305], [-5.8, 3.306, 8.433], [-11.524, 6.631, 8.506], [-7.645, 0.065, 10.332], [-7.754, 6.824, 10.389], [-11.523, 0.024, 10.409], [-2.014, 3.267, 10.504], [-9.749, 3.323, 10.588], [-3.709, 6.636, 10.652], [-5.732, 9.935, 10.698], [-5.84, 3.664, 10.909], [-9.552, 1.047, 11.139], [-11.515, 6.822, 11.12], [-5.725, 7.669, 11.183], [-7.944, 4.703, 11.218], [-1.835, 1.086, 11.296], [-9.507, 7.986, 11.355], [-1.976, 7.971, 11.473], [-3.729, 4.453, 11.536], [-5.858, 0.459, 11.759], [-11.73, 3.624, 11.917], [-5.94, 2.413, 12.854], [-11.782, 5.542, 13.073], [-0.749, 1.744, 13.195], [-8.588, 8.922, 13.229], [-8.614, 4.794, 13.353], [-8.076, 2.686, 13.373], [-5.765, 7.764, 13.37], [-9.268, 0.825, 13.373], [-2.426, 8.132, 13.701], [-3.26, 3.727, 13.729], [-10.968, 0.642, 14.887], [-1.583, 6.299, 14.911], [-10.384, 5.078, 14.935], [-7.237, 8.343, 14.991], [-10.008, 9.556, 14.983], [-4.392, 7.448, 14.999], [-4.959, 2.859, 15.004], [-2.126, 1.927, 14.996], [-7.67, 3.925, 15.22], [-3.773, 5.253, 15.399], [-4.273, 0.706, 15.461], [-9.375, 7.314, 15.466], [-12.119, 8.438, 15.469], [-3.513, 9.656, 15.521], [-0.997, 4.041, 15.549], [-6.636, 6.168, 15.602], [-9.893, 2.898, 15.615], [-7.005, 1.717, 15.634], [-8.39, 9.486, 16.732], [-8.846, 5.076, 16.787], [-5.582, 8.425, 16.715], [-5.956, 3.964, 16.737], [-2.763, 7.312, 16.747], [-3.312, 2.864, 16.751], [-11.537, 6.211, 16.629], [-0.511, 1.766, 16.679], [-9.286, 0.614, 16.734], [-5.432, 1.72, 17.424], [-7.793, 7.264, 17.411], [-2.693, 0.648, 17.39], [-5.004, 6.182, 17.392], [-13.342, 9.52, 17.347], [-2.23, 5.082, 17.343], [-10.539, 8.392, 17.383], [-10.989, 3.971, 17.408], [-8.266, 2.783, 17.435], [-9.468, 7.154, 19.012], [-9.925, 2.707, 19.033], [-6.685, 6.037, 19.012], [-7.123, 1.591, 19.027], [-3.912, 4.944, 18.99], [-4.352, 0.479, 19.023], [-1.143, 3.849, 18.992], [-3.494, 9.395, 18.972], [-12.232, 8.281, 18.974], [-4.896, 2.927, 19.412], [-7.237, 8.459, 19.404], [-2.116, 1.833, 19.378], [-4.453, 7.376, 19.372], [-10.892, 0.703, 19.378], [-1.67, 6.274, 19.359], [-10.008, 9.584, 19.386], [-10.442, 5.159, 19.402], [-7.682, 4.024, 19.405], [-8.93, 8.334, 21.015], [-9.37, 3.916, 21.026], [-6.134, 7.224, 21.01], [-6.599, 2.784, 21.035], [-3.35, 6.141, 20.972], [-3.792, 1.687, 21.0], [-12.132, 5.04, 20.992], [-1.04, 0.567, 20.992], [-11.694, 9.473, 20.978], [-5.999, 0.55, 21.706], [-8.34, 6.093, 21.738], [-5.095, 9.435, 21.625], [-5.553, 4.994, 21.666], [-2.334, 8.342, 21.637], [-2.768, 3.875, 21.658], [-11.071, 7.241, 21.632], [-11.561, 2.791, 21.674], [-8.751, 1.688, 21.69]]}, "structure_relaxed_in_r2scan": {"lattice_angstrom": [[-1.923, 9.993, 0.0], [-11.539, 0.0, 0.0], [4.311, -3.294, 35.922]], "species": ["P", "P", "P", "P", "P", "P", "P", "P", "P", "Cr", "Cr", "Cr", "Cr", "Cr", "Cr", "Cr", "Cr", "Cr", "P", "P", "P", "P", "P", "Si", "Si", "Si", "P", "Si", "Si", "Si", "Si", "Si", "Si", "Si", "Si", "Si", "Si", "Si", "Si", "Si", "Si", "Si", "Si", "Si", "Si", "Si", "Si", "Si", "Si", "Si", "Si", "Si", "Si", "Si", "Si", "Si", "Si", "Si", "Si", "Si", "Si", "Si", "Si", "Si", "Si", "Si", "Si", "Si", "Si", "Si", "Si", "Si", "Si", "Si", "Si", "Si", "Si", "Si", "Si", "Si", "Si", "Si", "Si", "Si", "Si", "Si", "Si", "Si", "Si", "Si", "Si", "Si", "Si", "Si", "Si", "Si", "Si", "Si", "Si", "Si", "Si", "Si", "Si", "Si", "Si", "Si", "Si", "Si", "Si", "Si", "Si", "Si", "Si", "Si", "Si", "Si", "Si", "Si", "Si", "Si", "Si", "Si", "Si", "Si", "Si", "Si", "Si", "Si", "Si", "Si", "Si", "Si", "Si", "Si", "Si", "Si", "Si", "Si", "Si", "Si", "Si", "Si", "Si", "Si", "Si", "Si", "Si", "Si", "Si", "Si", "Si", "Si", "Si", "Si", "Si", "Si", "Si", "Si", "P", "P", "P", "P", "P", "P", "P", "P", "P", "P", "Cr", "Cr", "Cr", "Cr", "Cr", "Cr", "Cr", "Cr", "Cr", "P", "P", "P", "P", "P", "P", "P", "P", "P", "P", "P", "P", "P", "P", "P", "P", "P", "P", "Cr", "Cr", "Cr", "Cr", "Cr", "Cr", "Cr", "Cr", "Cr", "P", "P", "P", "P", "P", "P", "P", "P", "P", "P", "P", "P", "P", "P", "P", "P", "P", "P", "Cr", "Cr", "Cr", "Cr", "Cr", "Cr", "Cr", "Cr", "Cr", "P", "P", "P", "P", "P", "P", "P", "P", "P"], "cartesian_positions_angstrom": [[-3.742, 3.854, -13.15], [-9.692, 1.587, -13.119], [-0.858, 2.696, -13.07], [-6.088, 9.338, -13.124], [-6.876, 0.463, -13.117], [-6.467, 4.928, -13.111], [-9.238, 5.998, -13.107], [-12.039, 7.145, -13.083], [-3.323, 8.241, -13.055], [-8.65, 3.774, -12.714], [-5.468, 7.125, -12.668], [-3.062, 1.642, -12.741], [-8.219, 8.244, -12.687], [-2.758, 5.978, -12.632], [-10.917, 9.37, -12.582], [-5.884, 2.703, -12.57], [-0.3, 0.509, -12.517], [-11.486, 4.939, -12.505], [-9.721, 8.116, -11.047], [-7.637, 2.722, -10.973], [-1.725, 4.83, -11.019], [-1.936, 0.558, -10.921], [-4.506, 1.87, -10.882], [-4.512, 6.051, -10.718], [-6.884, 7.6, -10.71], [-9.709, 4.179, -10.639], [-10.694, 0.36, -10.553], [-10.849, 6.213, -10.498], [-8.429, 0.526, -10.506], [-2.421, 2.74, -10.394], [-5.645, 3.862, -10.395], [-5.894, 9.718, -10.212], [-7.622, 6.769, -8.446], [-3.891, 6.615, -8.408], [-13.359, 9.987, -8.353], [-9.653, 3.396, -8.361], [-11.526, 6.602, -8.287], [-7.759, 0.03, -8.261], [-1.996, 3.227, -8.125], [-5.791, 3.361, -8.125], [-5.752, 9.949, -7.947], [-1.934, 7.74, -7.584], [-9.6, 7.768, -7.526], [-7.736, 4.532, -7.513], [-11.579, 4.405, -7.468], [-9.621, 1.183, -7.443], [-5.81, 1.107, -7.447], [-1.848, 1.037, -7.416], [-3.855, 4.461, -7.419], [-5.744, 7.696, -7.403], [-7.693, 4.442, -5.104], [-9.616, 7.773, -5.104], [-9.616, 1.11, -5.104], [-3.846, 4.442, -5.104], [-5.77, 7.773, -5.104], [-5.77, 1.11, -5.104], [-11.539, 4.442, -5.104], [-1.923, 7.773, -5.104], [-1.923, 1.11, -5.104], [-5.77, 5.552, -4.318], [-7.693, 8.883, -4.318], [-7.693, 2.221, -4.318], [-1.923, 5.552, -4.318], [-3.846, 8.883, -4.318], [-3.846, 2.221, -4.318], [-9.616, 5.552, -4.318], [-11.539, 8.883, -4.318], [-11.539, 2.221, -4.318], [-5.77, 5.552, -1.963], [-7.693, 8.883, -1.963], [-7.693, 2.221, -1.963], [-1.923, 5.552, -1.963], [-3.846, 8.883, -1.963], [-3.846, 2.221, -1.963], [-9.616, 5.552, -1.963], [-11.539, 8.883, -1.963], [-11.539, 2.221, -1.963], [-3.846, 6.662, -1.178], [-5.77, 9.993, -1.178], [-5.77, 3.331, -1.178], [-11.539, 6.662, -1.178], [-1.923, 9.993, -1.178], [-1.923, 3.331, -1.178], [-7.693, 6.662, -1.178], [-9.616, 9.993, -1.178], [-9.616, 3.331, -1.178], [-3.846, 6.662, 1.178], [-5.77, 9.993, 1.178], [-5.77, 3.331, 1.178], [-11.539, 6.662, 1.178], [-1.923, 9.993, 1.178], [-1.923, 3.331, 1.178], [-7.693, 6.662, 1.178], [-9.616, 9.993, 1.178], [-9.616, 3.331, 1.178], [-1.923, 7.773, 1.963], [-1.923, 1.11, 1.963], [-3.846, 4.442, 1.963], [-9.616, 7.773, 1.963], [-9.616, 1.11, 1.963], [-11.539, 4.442, 1.963], [-5.77, 7.773, 1.963], [-5.77, 1.11, 1.963], [-7.693, 4.442, 1.963], [-1.923, 7.773, 4.318], [-1.923, 1.11, 4.318], [-3.846, 4.442, 4.318], [-9.616, 7.773, 4.318], [-9.616, 1.11, 4.318], [-11.539, 4.442, 4.318], [-5.77, 7.773, 4.318], [-5.77, 1.11, 4.318], [-7.693, 4.442, 4.318], [-11.539, 8.883, 5.104], [-11.539, 2.221, 5.104], [-1.923, 5.552, 5.104], [-7.693, 8.883, 5.104], [-7.693, 2.221, 5.104], [-9.616, 5.552, 5.104], [-3.846, 8.883, 5.104], [-3.846, 2.221, 5.104], [-5.77, 5.552, 5.104], [-7.638, 8.898, 7.413], [-11.574, 2.197, 7.421], [-3.863, 8.848, 7.468], [-7.712, 2.262, 7.474], [-11.519, 8.797, 7.467], [-9.661, 5.551, 7.472], [-5.739, 5.509, 7.497], [-3.891, 2.232, 7.49], [-1.872, 5.566, 7.481], [-7.669, 0.0, 8.057], [-7.693, 6.664, 8.102], [-13.442, 9.952, 8.115], [-1.944, 3.335, 8.194], [-9.695, 3.322, 8.226], [-3.803, 6.624, 8.289], [-3.828, 0.021, 8.297], [-5.798, 3.308, 8.433], [-11.524, 6.617, 8.492], [-7.659, 0.045, 10.333], [-7.738, 6.809, 10.391], [-11.526, 0.063, 10.41], [-2.039, 3.276, 10.514], [-9.742, 3.342, 10.577], [-3.685, 6.68, 10.666], [-5.738, 9.921, 10.684], [-5.827, 3.686, 10.894], [-9.543, 1.071, 11.141], [-11.498, 6.839, 11.06], [-5.725, 7.664, 11.199], [-7.952, 4.696, 11.242], [-1.866, 1.089, 11.291], [-9.487, 7.969, 11.37], [-1.936, 8.015, 11.484], [-3.723, 4.511, 11.572], [-5.861, 0.441, 11.741], [-11.734, 3.624, 11.911], [-5.931, 2.391, 12.811], [-11.788, 5.567, 13.022], [-0.779, 1.758, 13.177], [-8.564, 8.908, 13.235], [-8.615, 4.892, 13.389], [-8.037, 2.743, 13.329], [-5.734, 7.672, 13.39], [-9.205, 0.884, 13.372], [-2.29, 8.296, 13.718], [-3.319, 3.865, 13.804], [-10.92, 0.683, 14.843], [-1.5, 6.364, 14.904], [-10.353, 5.092, 14.907], [-7.219, 8.312, 15.008], [-9.965, 9.586, 14.992], [-4.207, 7.626, 14.91], [-4.945, 2.752, 14.912], [-2.065, 2.003, 15.024], [-7.698, 3.933, 15.215], [-3.66, 5.472, 15.353], [-4.287, 0.673, 15.456], [-9.41, 7.321, 15.422], [-12.042, 8.511, 15.432], [-3.443, 9.724, 15.544], [-0.955, 4.045, 15.533], [-6.783, 6.11, 15.67], [-9.936, 2.897, 15.574], [-6.993, 1.725, 15.587], [-8.357, 9.492, 16.723], [-8.858, 5.098, 16.794], [-5.473, 8.464, 16.621], [-5.88, 3.949, 16.599], [-2.712, 7.354, 16.732], [-3.297, 2.877, 16.771], [-11.486, 6.259, 16.603], [-0.441, 1.819, 16.645], [-9.254, 0.61, 16.786], [-5.398, 1.73, 17.382], [-7.834, 7.238, 17.397], [-2.692, 0.652, 17.356], [-4.985, 6.198, 17.281], [-13.297, 9.562, 17.338], [-2.226, 5.097, 17.302], [-10.518, 8.415, 17.376], [-10.957, 4.023, 17.378], [-8.289, 2.782, 17.417], [-9.464, 7.162, 18.996], [-9.912, 2.741, 19.014], [-6.657, 6.059, 18.957], [-7.094, 1.623, 18.984], [-3.911, 4.97, 18.926], [-4.336, 0.49, 18.985], [-1.113, 3.891, 18.953], [-3.463, 9.429, 18.938], [-12.203, 8.307, 18.968], [-4.888, 2.924, 19.359], [-7.232, 8.455, 19.358], [-2.095, 1.846, 19.316], [-4.439, 7.391, 19.289], [-10.866, 0.714, 19.345], [-1.658, 6.282, 19.332], [-9.972, 9.594, 19.336], [-10.423, 5.165, 19.368], [-7.658, 4.017, 19.356], [-8.935, 8.327, 20.964], [-9.337, 3.929, 20.987], [-6.072, 7.255, 20.928], [-6.56, 2.812, 20.991], [-3.359, 6.148, 20.903], [-3.737, 1.714, 20.931], [-12.089, 5.056, 20.941], [-1.027, 0.575, 20.932], [-11.642, 9.517, 20.954], [-6.047, 0.548, 21.672], [-8.331, 6.109, 21.702], [-5.079, 9.443, 21.517], [-5.548, 5.022, 21.566], [-2.384, 8.337, 21.574], [-2.759, 3.87, 21.575], [-11.035, 7.248, 21.512], [-11.558, 2.776, 21.592], [-8.737, 1.703, 21.601]]}}, {"contact_face": "(001)", "contact_strains_percent": [-1.5, -5.4], "area_angstrom2": 102.5, "formula": "Cr36P77Si136", "electron_barrier_eV": 0.51, "hole_barrier_eV": 0.61, "interface_energy_J_per_m2": 1.04, "rough_electron_barriers_at_the_semiconductors_upper_and_lower_faces_from_the_field_in_its_middle_eV": [0.64, 0.38], "k_mesh": [4, 2, 1], "largest_force_eV_per_angstrom": 0.11, "relaxation_settled": true, "thickest_mixed_layer_angstrom": 1.2, "contact_atoms": 113, "contact_atoms_over_3.6_angstrom_from_the_semiconductors": 80, "structure_from_the_learned_potential": {"lattice_angstrom": [[-7.693, 0.0, 0.0], [3.846, -13.324, 0.0], [-1.453, 2.494, 40.727]], "species": ["P", "P", "P", "P", "P", "P", "P", "P", "P", "Cr", "Cr", "Cr", "Cr", "Cr", "Cr", "Cr", "Cr", "Cr", "P", "P", "P", "P", "P", "P", "P", "P", "Si", "P", "Si", "Si", "Si", "Si", "Si", "Si", "Si", "P", "Si", "Si", "Si", "Si", "Si", "Si", "Si", "Si", "Si", "Si", "Si", "Si", "Si", "Si", "Si", "Si", "Si", "Si", "Si", "Si", "Si", "Si", "Si", "Si", "Si", "Si", "Si", "Si", "Si", "Si", "Si", "Si", "Si", "Si", "Si", "Si", "Si", "Si", "Si", "Si", "Si", "Si", "Si", "Si", "Si", "Si", "Si", "Si", "Si", "Si", "Si", "Si", "Si", "Si", "Si", "Si", "Si", "Si", "Si", "Si", "Si", "Si", "Si", "Si", "Si", "Si", "Si", "Si", "Si", "Si", "Si", "Si", "Si", "Si", "Si", "Si", "Si", "Si", "Si", "Si", "Si", "Si", "Si", "Si", "Si", "Si", "Si", "Si", "Si", "Si", "Si", "Si", "Si", "Si", "Si", "Si", "Si", "Si", "Si", "Si", "Si", "Si", "Si", "Si", "Si", "Si", "Si", "Si", "Si", "Si", "Si", "Si", "Si", "Si", "Si", "Si", "Si", "Si", "Si", "Si", "Si", "Si", "Si", "Si", "Si", "Si", "Si", "Si", "P", "P", "P", "P", "P", "P", "P", "P", "P", "P", "P", "P", "P", "Cr", "Cr", "Cr", "Cr", "Cr", "Cr", "Cr", "Cr", "Cr", "P", "P", "P", "P", "P", "P", "P", "P", "P", "P", "P", "P", "P", "P", "P", "P", "P", "P", "Cr", "Cr", "Cr", "Cr", "Cr", "Cr", "Cr", "Cr", "Cr", "P", "P", "P", "P", "P", "P", "P", "P", "P", "P", "P", "P", "P", "P", "P", "P", "P", "P", "Cr", "Cr", "Cr", "Cr", "Cr", "Cr", "Cr", "Cr", "Cr", "P", "P", "P", "P", "P", "P", "P", "P", "P"], "cartesian_positions_angstrom": [[-2.601, -3.577, -17.31], [-2.607, -0.503, -17.302], [-2.628, -6.516, -17.249], [1.204, -7.946, -17.195], [1.206, -10.935, -17.193], [-6.443, -2.03, -17.195], [-2.632, -12.402, -17.19], [1.213, -5.025, -17.102], [-2.676, -9.46, -17.071], [-0.45, -0.573, -16.761], [-4.281, -7.928, -16.702], [-4.255, -5.009, -16.722], [-0.444, -12.428, -16.689], [-0.449, -9.457, -16.644], [-4.163, -2.033, -16.662], [-0.476, -6.482, -16.621], [-0.459, -3.476, -16.588], [-4.31, -10.962, -16.513], [-1.894, -1.953, -15.463], [-4.704, -3.514, -15.04], [-0.971, -11.004, -14.933], [-1.193, -5.023, -14.905], [-4.418, -0.553, -14.898], [-0.414, -7.986, -14.851], [3.568, -12.926, -14.644], [-4.066, -7.0, -14.583], [0.837, -3.124, -14.57], [2.39, -9.976, -14.51], [-3.35, -4.915, -13.979], [-3.18, -10.586, -13.859], [1.696, -7.931, -13.74], [-6.334, -0.955, -13.731], [-2.334, -0.261, -13.713], [-2.329, -8.271, -13.599], [0.766, -11.303, -13.528], [0.406, -4.983, -13.398], [-3.771, -4.522, -11.575], [-3.669, -11.077, -11.491], [-2.019, -1.014, -11.477], [-5.853, -1.059, -11.418], [1.849, -7.806, -11.371], [-1.983, -7.793, -11.33], [0.148, -11.059, -11.286], [-0.007, -4.472, -11.278], [-5.708, -3.336, -10.726], [-1.952, -3.278, -10.719], [3.786, -13.28, -10.633], [-3.905, -6.671, -10.612], [-0.064, -13.294, -10.576], [2.088, -9.998, -10.564], [-1.82, -9.99, -10.546], [-0.054, -6.696, -10.528], [-5.74, -3.332, -8.322], [-1.926, -3.312, -8.316], [-0.025, 0.014, -8.266], [-3.867, -6.65, -8.251], [-3.871, -0.004, -8.228], [1.994, -9.994, -8.217], [-1.883, -10.005, -8.204], [-0.017, -6.682, -8.194], [0.013, -2.223, -7.502], [-1.939, -5.532, -7.474], [-3.841, -2.228, -7.466], [-5.781, -5.538, -7.466], [1.912, -12.218, -7.453], [-1.942, -12.224, -7.448], [-3.801, -8.867, -7.445], [0.043, -8.902, -7.443], [0.0, -2.221, -5.104], [1.923, -12.214, -5.104], [0.0, -8.883, -5.104], [-3.846, -2.221, -5.104], [-1.923, -12.214, -5.104], [-3.846, -8.883, -5.104], [-5.77, -5.552, -5.104], [-1.923, -5.552, -5.104], [-5.77, -1.11, -4.318], [-3.846, -11.104, -4.318], [1.923, -7.773, -4.318], [-1.923, -1.11, -4.318], [0.0, -11.104, -4.318], [-1.923, -7.773, -4.318], [-3.846, -4.442, -4.318], [0.0, -4.442, -4.318], [-5.77, -1.11, -1.963], [-3.846, -11.104, -1.963], [1.923, -7.773, -1.963], [-1.923, -1.11, -1.963], [0.0, -11.104, -1.963], [-1.923, -7.773, -1.963], [-3.846, -4.442, -1.963], [0.0, -4.442, -1.963], [-3.846, 0.0, -1.178], [-1.923, -9.993, -1.178], [-3.846, -6.662, -1.178], [0.0, 0.0, -1.178], [1.923, -9.993, -1.178], [0.0, -6.662, -1.178], [-1.923, -3.331, -1.178], [-5.77, -3.331, -1.178], [-3.846, 0.0, 1.178], [-1.923, -9.993, 1.178], [-3.846, -6.662, 1.178], [0.0, 0.0, 1.178], [1.923, -9.993, 1.178], [0.0, -6.662, 1.178], [-1.923, -3.331, 1.178], [-5.77, -3.331, 1.178], [1.923, -12.214, 1.963], [0.0, -8.883, 1.963], [-1.923, -5.552, 1.963], [-1.923, -12.214, 1.963], [-3.846, -8.883, 1.963], [-5.77, -5.552, 1.963], [0.0, -2.221, 1.963], [-3.846, -2.221, 1.963], [1.923, -12.214, 4.318], [0.0, -8.883, 4.318], [-1.923, -5.552, 4.318], [-1.923, -12.214, 4.318], [-3.846, -8.883, 4.318], [-5.77, -5.552, 4.318], [0.0, -2.221, 4.318], [-3.846, -2.221, 4.318], [-3.846, -11.104, 5.104], [1.923, -7.773, 5.104], [0.0, -4.442, 5.104], [0.0, -11.104, 5.104], [-1.923, -7.773, 5.104], [-3.846, -4.442, 5.104], [-5.77, -1.11, 5.104], [-1.923, -1.11, 5.104], [0.007, -4.43, 7.447], [-3.899, -4.447, 7.448], [1.956, -7.817, 7.446], [-1.901, -7.775, 7.46], [-3.894, -11.096, 7.468], [-1.952, -1.076, 7.473], [-5.741, -1.138, 7.476], [-0.011, -11.118, 7.495], [-1.962, -3.33, 8.131], [0.064, -6.665, 8.161], [-7.658, -0.007, 8.188], [-1.959, -10.008, 8.217], [-3.837, -6.667, 8.213], [-5.793, -3.346, 8.354], [-0.031, -13.316, 8.371], [1.886, -9.997, 8.382], [-2.023, -3.287, 10.443], [0.211, -6.618, 10.481], [-3.754, -13.311, 10.523], [-2.053, -9.988, 10.558], [-3.79, -6.595, 10.558], [-5.85, -3.422, 10.788], [1.814, -9.94, 10.844], [-0.072, -13.258, 10.833], [-1.728, -5.517, 11.104], [-0.154, -2.212, 11.305], [2.038, -12.266, 11.321], [-0.231, -8.756, 11.346], [-3.899, -8.778, 11.392], [-3.917, -2.242, 11.427], [-2.037, -12.092, 11.625], [-5.627, -5.621, 11.686], [-1.417, -5.828, 13.321], [-1.138, -2.004, 13.381], [-1.187, -8.107, 13.373], [2.466, -13.07, 13.427], [-3.384, -8.544, 13.604], [-3.342, -2.463, 13.632], [-3.584, -5.519, 13.642], [0.331, -12.875, 13.749], [-2.427, -11.461, 14.032], [1.448, -6.918, 14.127], [1.366, -9.969, 14.167], [-6.29, -3.966, 14.17], [-6.238, -1.035, 14.191], [-4.024, -3.982, 15.319], [-3.971, -9.947, 15.325], [-4.062, -6.989, 15.323], [-0.066, -5.459, 15.327], [-3.901, -12.857, 15.365], [-0.065, -8.428, 15.376], [-0.142, -11.384, 15.398], [-4.036, -1.045, 15.398], [-0.068, -2.474, 15.391], [-1.78, -3.983, 15.906], [2.077, -11.412, 15.979], [-1.791, -6.941, 15.979], [-1.768, -9.865, 15.994], [-1.781, -1.03, 16.032], [2.073, -8.478, 16.043], [-5.628, -2.519, 16.076], [-5.634, -5.472, 16.064], [-1.779, -12.874, 16.103], [-3.428, -8.438, 17.192], [0.413, -9.922, 17.252], [-3.428, -11.385, 17.216], [0.429, -12.876, 17.234], [-7.274, -1.026, 17.255], [-3.417, -2.53, 17.218], [0.402, -4.004, 17.224], [-3.426, -5.474, 17.192], [0.419, -6.953, 17.213], [-1.246, -8.42, 17.893], [2.6, -9.922, 17.902], [-1.246, -11.378, 17.923], [2.612, -12.885, 17.921], [-5.084, -1.031, 17.934], [-1.243, -2.517, 17.9], [-5.091, -4.0, 17.918], [-1.252, -5.478, 17.88], [-5.085, -6.951, 17.917], [1.957, -8.427, 19.522], [-1.903, -9.893, 19.519], [1.958, -11.397, 19.524], [-1.883, -12.869, 19.535], [-1.884, -1.037, 19.529], [-5.744, -2.519, 19.529], [-1.893, -4.002, 19.513], [-5.747, -5.477, 19.532], [-1.899, -6.952, 19.517], [-0.113, -8.42, 19.964], [-3.97, -9.905, 19.976], [-0.112, -11.377, 19.973], [-3.951, -12.876, 19.978], [-3.953, -1.04, 19.968], [-0.12, -2.524, 19.984], [-3.958, -4.007, 19.974], [-0.125, -5.483, 19.979], [-3.965, -6.951, 19.988], [-4.632, -8.429, 21.591], [-0.775, -9.887, 21.549], [3.083, -11.393, 21.557], [-0.76, -12.876, 21.568], [-0.769, -1.032, 21.588], [-4.612, -2.519, 21.551], [-0.789, -4.002, 21.576], [-4.628, -5.477, 21.568], [-0.781, -6.962, 21.576], [-2.459, -8.424, 22.265], [1.414, -9.876, 22.296], [-2.438, -11.386, 22.25], [1.433, -12.882, 22.218], [-6.287, -1.046, 22.278], [-2.42, -2.518, 22.261], [-6.308, -4.001, 22.294], [-2.454, -5.49, 22.296], [1.405, -6.963, 22.338]]}, "structure_relaxed_in_r2scan": {"lattice_angstrom": [[-7.693, 0.0, 0.0], [3.846, -13.324, 0.0], [-1.456, 2.498, 40.754]], "species": ["P", "P", "P", "P", "P", "P", "P", "P", "P", "Cr", "Cr", "Cr", "Cr", "Cr", "Cr", "Cr", "Cr", "Cr", "P", "P", "P", "P", "P", "P", "P", "P", "Si", "P", "Si", "Si", "Si", "Si", "Si", "Si", "Si", "P", "Si", "Si", "Si", "Si", "Si", "Si", "Si", "Si", "Si", "Si", "Si", "Si", "Si", "Si", "Si", "Si", "Si", "Si", "Si", "Si", "Si", "Si", "Si", "Si", "Si", "Si", "Si", "Si", "Si", "Si", "Si", "Si", "Si", "Si", "Si", "Si", "Si", "Si", "Si", "Si", "Si", "Si", "Si", "Si", "Si", "Si", "Si", "Si", "Si", "Si", "Si", "Si", "Si", "Si", "Si", "Si", "Si", "Si", "Si", "Si", "Si", "Si", "Si", "Si", "Si", "Si", "Si", "Si", "Si", "Si", "Si", "Si", "Si", "Si", "Si", "Si", "Si", "Si", "Si", "Si", "Si", "Si", "Si", "Si", "Si", "Si", "Si", "Si", "Si", "Si", "Si", "Si", "Si", "Si", "Si", "Si", "Si", "Si", "Si", "Si", "Si", "Si", "Si", "Si", "Si", "Si", "Si", "Si", "Si", "Si", "Si", "Si", "Si", "Si", "Si", "Si", "Si", "Si", "Si", "Si", "Si", "Si", "Si", "Si", "Si", "Si", "Si", "Si", "P", "P", "P", "P", "P", "P", "P", "P", "P", "P", "P", "P", "P", "Cr", "Cr", "Cr", "Cr", "Cr", "Cr", "Cr", "Cr", "Cr", "P", "P", "P", "P", "P", "P", "P", "P", "P", "P", "P", "P", "P", "P", "P", "P", "P", "P", "Cr", "Cr", "Cr", "Cr", "Cr", "Cr", "Cr", "Cr", "Cr", "P", "P", "P", "P", "P", "P", "P", "P", "P", "P", "P", "P", "P", "P", "P", "P", "P", "P", "Cr", "Cr", "Cr", "Cr", "Cr", "Cr", "Cr", "Cr", "Cr", "P", "P", "P", "P", "P", "P", "P", "P", "P"], "cartesian_positions_angstrom": [[-2.598, -3.573, -17.306], [-2.603, -0.513, -17.315], [-2.608, -6.45, -17.266], [1.194, -7.964, -17.226], [1.227, -10.951, -17.26], [-6.451, -2.038, -17.196], [-2.633, -12.404, -17.22], [1.22, -5.017, -17.148], [-2.698, -9.48, -17.062], [-0.444, -0.574, -16.75], [-4.257, -7.886, -16.744], [-4.237, -4.984, -16.68], [-0.426, -12.418, -16.648], [-0.46, -9.478, -16.658], [-4.171, -2.019, -16.658], [-0.456, -6.466, -16.583], [-0.464, -3.489, -16.554], [-4.316, -10.982, -16.484], [-1.899, -1.927, -15.478], [-4.726, -3.489, -15.044], [-1.014, -11.004, -14.936], [-1.191, -5.025, -14.882], [-4.442, -0.594, -14.881], [-0.396, -8.034, -14.85], [3.58, -12.907, -14.632], [-4.09, -6.98, -14.602], [0.808, -3.12, -14.556], [2.339, -9.995, -14.47], [-3.348, -4.892, -13.97], [-3.205, -10.594, -13.853], [1.698, -7.938, -13.726], [-6.361, -0.949, -13.725], [-2.315, -0.277, -13.728], [-2.346, -8.271, -13.621], [0.732, -11.33, -13.537], [0.436, -4.987, -13.386], [-3.779, -4.531, -11.558], [-3.684, -11.07, -11.492], [-2.009, -1.02, -11.478], [-5.848, -1.073, -11.419], [1.837, -7.805, -11.363], [-1.978, -7.79, -11.344], [0.107, -11.075, -11.3], [-0.011, -4.474, -11.274], [-5.712, -3.344, -10.723], [-1.955, -3.281, -10.716], [3.791, -13.28, -10.638], [-3.905, -6.684, -10.61], [-0.06, -13.307, -10.575], [2.059, -10.011, -10.58], [-1.845, -9.986, -10.539], [-0.059, -6.688, -10.52], [-5.735, -3.337, -8.32], [-1.928, -3.315, -8.317], [-0.027, 0.014, -8.272], [-3.873, -6.657, -8.25], [-3.876, -0.005, -8.23], [1.987, -10.002, -8.23], [-1.887, -10.002, -8.202], [-0.024, -6.687, -8.19], [0.013, -2.224, -7.509], [-1.946, -5.533, -7.474], [-3.84, -2.226, -7.466], [-5.786, -5.542, -7.466], [1.909, -12.221, -7.454], [-1.946, -12.223, -7.45], [-3.811, -8.873, -7.446], [0.042, -8.905, -7.443], [0.0, -2.221, -5.104], [1.923, -12.214, -5.104], [0.0, -8.883, -5.104], [-3.846, -2.221, -5.104], [-1.923, -12.214, -5.104], [-3.846, -8.883, -5.104], [-5.77, -5.552, -5.104], [-1.923, -5.552, -5.104], [-5.77, -1.11, -4.318], [-3.846, -11.104, -4.318], [1.923, -7.773, -4.318], [-1.923, -1.11, -4.318], [0.0, -11.104, -4.318], [-1.923, -7.773, -4.318], [-3.846, -4.442, -4.318], [0.0, -4.442, -4.318], [-5.77, -1.11, -1.963], [-3.846, -11.104, -1.963], [1.923, -7.773, -1.963], [-1.923, -1.11, -1.963], [0.0, -11.104, -1.963], [-1.923, -7.773, -1.963], [-3.846, -4.442, -1.963], [0.0, -4.442, -1.963], [-3.846, 0.0, -1.178], [-1.923, -9.993, -1.178], [-3.846, -6.662, -1.178], [0.0, 0.0, -1.178], [1.923, -9.993, -1.178], [0.0, -6.662, -1.178], [-1.923, -3.331, -1.178], [-5.77, -3.331, -1.178], [-3.846, 0.0, 1.178], [-1.923, -9.993, 1.178], [-3.846, -6.662, 1.178], [0.0, 0.0, 1.178], [1.923, -9.993, 1.178], [0.0, -6.662, 1.178], [-1.923, -3.331, 1.178], [-5.77, -3.331, 1.178], [1.923, -12.214, 1.963], [0.0, -8.883, 1.963], [-1.923, -5.552, 1.963], [-1.923, -12.214, 1.963], [-3.846, -8.883, 1.963], [-5.77, -5.552, 1.963], [0.0, -2.221, 1.963], [-3.846, -2.221, 1.963], [1.923, -12.214, 4.318], [0.0, -8.883, 4.318], [-1.923, -5.552, 4.318], [-1.923, -12.214, 4.318], [-3.846, -8.883, 4.318], [-5.77, -5.552, 4.318], [0.0, -2.221, 4.318], [-3.846, -2.221, 4.318], [-3.846, -11.104, 5.104], [1.923, -7.773, 5.104], [0.0, -4.442, 5.104], [0.0, -11.104, 5.104], [-1.923, -7.773, 5.104], [-3.846, -4.442, 5.104], [-5.77, -1.11, 5.104], [-1.923, -1.11, 5.104], [0.011, -4.432, 7.449], [-3.898, -4.447, 7.448], [1.959, -7.824, 7.444], [-1.894, -7.778, 7.465], [-3.885, -11.094, 7.466], [-1.929, -1.087, 7.463], [-5.729, -1.14, 7.462], [0.0, -11.12, 7.488], [-1.958, -3.336, 8.144], [0.074, -6.664, 8.167], [-7.64, -0.005, 8.179], [-1.948, -10.013, 8.23], [-3.834, -6.669, 8.207], [-5.793, -3.34, 8.347], [-0.007, -13.328, 8.328], [1.894, -10.003, 8.379], [-2.02, -3.289, 10.461], [0.199, -6.616, 10.49], [-3.749, -13.315, 10.511], [-2.038, -10.018, 10.581], [-3.808, -6.601, 10.547], [-5.848, -3.428, 10.78], [1.82, -9.946, 10.844], [-0.064, -13.267, 10.752], [-1.751, -5.525, 11.112], [-0.145, -2.202, 11.312], [2.033, -12.272, 11.309], [-0.223, -8.766, 11.358], [-3.89, -8.788, 11.385], [-3.93, -2.236, 11.422], [-1.991, -12.144, 11.628], [-5.62, -5.619, 11.697], [-1.469, -5.821, 13.342], [-1.152, -1.988, 13.39], [-1.2, -8.093, 13.388], [2.406, -13.053, 13.449], [-3.404, -8.537, 13.608], [-3.374, -2.44, 13.647], [-3.651, -5.503, 13.641], [0.243, -12.877, 13.726], [-2.44, -11.429, 14.061], [1.425, -6.915, 14.102], [1.331, -9.957, 14.149], [-6.314, -3.959, 14.14], [-6.275, -1.023, 14.144], [-4.032, -3.977, 15.322], [-3.959, -9.906, 15.348], [-4.087, -6.971, 15.315], [-0.091, -5.443, 15.326], [-3.929, -12.833, 15.358], [-0.085, -8.405, 15.374], [-0.172, -11.378, 15.39], [-4.046, -1.039, 15.4], [-0.086, -2.458, 15.391], [-1.79, -3.963, 15.944], [2.065, -11.378, 15.992], [-1.804, -6.938, 15.997], [-1.771, -9.85, 16.007], [-1.796, -1.023, 16.049], [2.053, -8.451, 16.081], [-5.634, -2.51, 16.079], [-5.648, -5.46, 16.091], [-1.8, -12.876, 16.139], [-3.427, -8.432, 17.199], [0.405, -9.904, 17.266], [-3.434, -11.379, 17.235], [0.421, -12.86, 17.227], [-7.278, -1.021, 17.238], [-3.428, -2.506, 17.256], [0.401, -3.989, 17.217], [-3.427, -5.453, 17.207], [0.417, -6.942, 17.204], [-1.233, -8.407, 17.91], [2.607, -9.907, 17.909], [-1.239, -11.379, 17.933], [2.62, -12.881, 17.918], [-5.084, -1.022, 17.94], [-1.237, -2.509, 17.915], [-5.081, -3.987, 17.918], [-1.235, -5.465, 17.896], [-5.076, -6.94, 17.917], [1.973, -8.415, 19.544], [-1.9, -9.886, 19.536], [1.967, -11.393, 19.538], [-1.878, -12.864, 19.558], [-1.872, -1.027, 19.55], [-5.741, -2.505, 19.547], [-1.886, -3.995, 19.544], [-5.72, -5.469, 19.555], [-1.883, -6.94, 19.544], [-0.109, -8.414, 19.975], [-3.975, -9.9, 19.994], [-0.11, -11.376, 19.979], [-3.953, -12.872, 19.991], [-3.949, -1.026, 19.966], [-0.126, -2.512, 20.0], [-3.96, -3.992, 19.995], [-0.111, -5.47, 20.02], [-3.956, -6.943, 20.023], [-4.636, -8.429, 21.647], [-0.774, -9.882, 21.587], [3.092, -11.397, 21.587], [-0.76, -12.872, 21.597], [-0.764, -1.025, 21.64], [-4.614, -2.489, 21.58], [-0.78, -3.979, 21.633], [-4.618, -5.469, 21.621], [-0.772, -6.967, 21.627], [-2.451, -8.448, 22.273], [1.424, -9.887, 22.339], [-2.427, -11.372, 22.265], [1.434, -12.887, 22.256], [-6.264, -1.026, 22.28], [-2.413, -2.484, 22.282], [-6.287, -3.944, 22.317], [-2.442, -5.47, 22.337], [1.421, -6.986, 22.375]]}}], "notes_on_the_results": {"notes": ["the search could add or remove atoms at the chemical potentials given, as if from a reservoir, and the interface energy includes what that gained; had the two crystals been their only source, with pure elements left over, the same cells would give 1.38 J/m², or less if those elements reacted in turn"]}, "run_times": ["structure search with the learned potential PET-MAD, 8 runs (192 to 250 atoms): 915 to 2,747 s each on 16 vCPUs (AMD EPYC, Intel Xeon).", "r²SCAN relaxation in our DFT code, 4 runs (236 to 250 atoms): 310 to 540 s each on 16 vCPUs (AMD EPYC).", "r²SCAN single point in our DFT code (250 atoms): 2,569 s on 16 vCPUs (Intel Xeon).", "r²SCAN single point in our DFT code, 3 runs (236 to 249 atoms): 147 to 400 s each on 16 vCPUs (AMD EPYC, Intel Xeon)."]}